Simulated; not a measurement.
{"formula": "V3CP", "space_group": "Cmcm", "property": "relaxed structure and formation energy", "method": {"name": "r²SCAN", "program": "dft", "known_error": "On compounds other than oxides and halides in our tests, it missed measured formation enthalpies by 0.06 eV per atom and volumes by 1.6% on average. Its competing phases and elements may have used any of our builds. Put on one zero, their energies agreed within 0.13 meV per atom in nine of ten, but about one magnetic run in fifty ended in another state."}, "notes": ["A learned potential took the relaxation's first steps, and DFT finished it. No distortion of lower symmetry was looked for, except any that an order of spins or orbitals brings, so the crystal may be unstable against one.", "The hull is built from a list of measured and predicted phases of these elements, in the same method. Most of those were relaxed by a learned potential and then loosely by DFT, which in a few left the potential's cell as it was.", "In our tests the cohesive energies of 22 transition metals missed by 0.4 eV per atom on average, and a compound carries its elements' errors in proportion.", "The states at the Fermi level are averaged over about 0.1 eV.", "A label such as V1 counts that element's sites, in the structure's order.", "The formation energy is relative to bcc V, graphite and black P (measured enthalpies usually start from red P or else from white P, which lies higher).", "Our list of phases has no other structure of this formula, so none was compared."], "values": {"formation_energy_eV_per_atom": -0.792, "energy_above_hull_meV_per_atom": 11, "cohesive_energy_eV_per_atom": 5.8, "band_gap_eV": 0.0, "states_at_fermi_level_per_eV_per_atom": 0.69, "unenhanced_sommerfeld_coefficient_mJ_per_K2_per_mol_of_atoms": 1.62, "density_g_per_cm3": 5.81, "volume_Å3_per_atom": 11.19, "magnetic_order": "none", "dimensions_of_bonding": 3, "is_polar": false, "nearest_neighbours_Å": {"V–C": 1.97, "V–P": 2.34}, "neighbours": {"V1": "2 C at 1.97 Å (143° apart), 2 P at 2.34 Å and 12 V at 2.84 to 3.24 Å [1 more P at 3.06 Å]", "V2": "2 C at 2.07 Å (97° apart), 3 P (2 at 2.42 and 1 at 2.52 Å) and 11 V at 2.73 to 3.24 Å", "C": "6 V (2 at 1.97 and 4 at 2.07 Å)", "P": "8 V (2 at 2.34, 4 at 2.42 and 2 at 2.52 Å)"}, "lowest_mixture_of_other_formulas": [{"formula": "V18C2P9", "space_group": "Pmma", "share_of_atoms": 0.611, "formation_energy_eV_per_atom": -0.889, "structure_is_from": "the Materials Project"}, {"formula": "V6C5", "space_group": "P3_112", "share_of_atoms": 0.347, "formation_energy_eV_per_atom": -0.662, "structure_is_from": "the Materials Project"}, {"formula": "V3P", "space_group": "P4_2/n", "share_of_atoms": 0.042, "formation_energy_eV_per_atom": -0.735, "structure_is_from": "the Materials Project"}], "energy_above_that_mixture_meV_per_atom": 11}, "structure": {"cell": {"a": 3.108, "b": 9.623, "c": 7.479}, "sites": [["V", "4c", 0, 0.0641, 0.25], ["V", "8f", 0, 0.3648, 0.0551], ["C", "4a", 0, 0, 0], ["P", "4c", 0, 0.746, 0.25]], "relaxed_in": "r²SCAN", "before_relaxation": {"source": "a calculated one from the Materials Project", "space_group": "Cmcm", "cell": {"a": 3.115, "b": 9.621, "c": 7.491}, "sites": [["V", "4c", 0, 0.0644, 0.25], ["V", "8f", 0, 0.3646, 0.0553], ["C", "4a", 0, 0, 0], ["P", "4c", 0, 0.7461, 0.25]]}}, "notes_on_the_results": {"notes": ["Through its 2 C and 2 P, V1 shares edges with 6 V, and corners with 12 V (V–C/P–V 83 to 180°). Through its 2 C and 3 P, V2 shares edges with 9 V, and corners with 13 V (V–C/P–V 90 to 180°).", "The relaxed crystal is itself among the listed phases, one from the Materials Project, and the Materials Project or the COD lists a sample in its space group.", "No lower state came from starting with parallel or opposed spins."]}, "run_times": {"relaxation_and_ground_state": ["r²SCAN single point, 11 runs (10 atoms): from 6 s (288 k-points, light settings) to 19 s (288 k-points, spin-polarised, light settings) on 4 vCPUs (AMD EPYC), summing to 2.5 min.", "r²SCAN single point, 6 runs (spin-polarised, light settings): from 8 s (10 atoms, 288 k-points) to 12 s (20 atoms, 144 k-points) on 16 vCPUs (AMD EPYC), summing to 59 s.", "r²SCAN relaxation (10 atoms, 400 k-points, 6 steps): 10 s on 16 vCPUs (AMD EPYC).", "r²SCAN single point with band energies (10 atoms, 432 k-points, bands at 318 k-points): 11 s on 16 vCPUs (AMD EPYC).", "Together these used 32 vCPU-minutes."]}}